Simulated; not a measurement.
{"formula": "Li2SrHfCl8", "space_group": "P-1", "property": "spin–orbit splittings at the band edges", "method": {"name": "r²SCAN with spin–orbit coupling", "program": "dft", "known_error": "In our tests on 11 semiconductors with no atom heavier than tellurium, r²SCAN's split-off energies were typically 5% under the measured ones (in Carrier and Wei, arXiv:cond-mat/0403409), while its gaps are usually too narrow, and its spin splittings have had only one test against measurement (Sakano et al., arXiv:1205.3005)."}, "notes": ["The bands, and so the gap, were made self-consistent with spin–orbit coupling, with no atom moved.", "The crystal has an inversion, which with time reversal keeps every level twofold, so no band's spins are split.", "Coordinates of k are in the reciprocal axes of the conventional cell.", "The remaining notes are on the crystal's structure and ground state.", "The gap of a halide in r²SCAN+rVV10 is typically 25 to 35% too narrow, by our tests."], "values": {"r²SCAN_gap_without_the_coupling_eV": 4.04, "r²SCAN_gap_with_the_coupling_eV": 4.01, "valence_top_at": "Γ", "conduction_bottom_at": "zone-boundary point k = (0, 0.5, 0)", "valence_spin_splitting_meV": 0, "valence_spin_splitting_coefficient_α_eV_Å": 0, "conduction_spin_splitting_meV": 0, "conduction_spin_splitting_coefficient_α_eV_Å": 0}, "structure": {"cell": {"a": 6.265, "b": 6.482, "c": 8.243, "alpha": 69.81, "beta": 89.68, "gamma": 80.14}, "sites": [["Li", "2i", 0.4675, 0.347, 0.1855], ["Sr", "1a", 0, 0, 0], ["Hf", "1b", 0, 0, 0.5], ["Cl", "2i", 0.1306, 0.2206, 0.6529], ["Cl", "2i", 0.0973, 0.2607, 0.2172], ["Cl", "2i", 0.3558, 0.7666, 0.5371], ["Cl", "2i", 0.4194, 0.733, 0.0598]], "relaxed_in": "r²SCAN+rVV10", "starting_structure": "a calculated one from the Alexandria database"}, "ground_state": {"method": "r²SCAN+rVV10", "program": "dft", "energy_above_hull_meV_per_atom": 65, "magnetic_order": "none"}, "notes_on_the_results": {"notes": ["Without the coupling, neither edge is a threefold level that lies clear of the other bands, so no split-off energy is given."]}, "run_times": {"this_property": ["r²SCAN single point (12 atoms, 40 k-points): 15 s on 4 vCPUs (Intel Xeon).", "r²SCAN single point (12 atoms, 144 k-points): 7 s on 16 vCPUs (AMD EPYC).", "r²SCAN single point with band energies (12 atoms, 40 k-points, bands at 100 k-points): 12 s on 16 vCPUs (Intel Xeon).", "r²SCAN single point with band energies (12 atoms, 40 k-points, bands at 29 k-points): 19 s on 4 vCPUs (Intel Xeon).", "r²SCAN+SOC single point with band energies (12 atoms, 40 k-points, with a search for the band edges over many further k-points): 21 s on 16 vCPUs (Intel Xeon).", "Together these used 13 vCPU-minutes."]}}